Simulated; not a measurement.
{"material": "amorphous Si₈₄Sr₁₆ oxynitride with 73% N", "nominal_atomic_percent": {"N": 41.91, "O": 15.5, "Si": 35.78, "Sr": 6.81}, "how_its_cells_were_made": "The learned potential PET-MAD-S 1.6 cooled 6 melts of about 101 atoms (starting temperature 3600 to 4100 K) at 79 to 90 K/ps, with its pressure corrected to DFT's, to 45% of their starting temperature, and then to 300 K in a few ps. VASP, in r²SCAN+rVV10 without spin, then relaxed each glass's atoms and volume at 0 K. Springs kept the hot anions from pairing. So fast a quench leaves more disorder than a real glass has, and the composition may really crystallise or unmix.", "cells": 6, "density": {"method": "The volume that VASP's r²SCAN+rVV10 gave after the learned potential's quench.", "known_error": "It was 4% from the measured density (root mean square) in 45 oxide glasses and dense films.", "g_per_cm3": 3.14}, "thermal_conductivity": {"method": "Calculated by the harmonic theory of Allen and Feldman, in r²SCAN+rVV10 without spin, by our plane-wave PAW DFT code. That relaxed each cell's atoms again at its volume, to 0.003 eV/Å, and found its force constants by perturbation theory, at 500 eV and Γ. They were interpolated to 4×4×4 wavevectors, with the long-ranged forces of the Born charges. Those forces are left out in cell 6, where the filled and empty levels at that k-point, which may be a defect's, lie within 0.5 eV, and the levels there are smeared by 0.05 eV. A mode's diffusivity sums its couplings to the others by the heat flux, and we gave that sum's delta function a Gaussian's standard deviation of 1.5 to 1.6 meV, which is four spacings of the lower half of the modes. The modes have Bose–Einstein statistics, and the structure is frozen at every temperature. Anharmonicity, the long free paths of sound waves, any electrons' heat and a film's interfaces are left out.", "known_error": "It usually reads low, and it failed its check on films. For about 55 bulk oxide glasses at room temperature, it gave a median 0.8 of the measured value, and 0.65 to 1.1 for eight in ten. About a quarter of those were measured as diffusivities, which we multiplied by our own heat capacities. For 19 oxide and nitride films the median was 0.8 too, but that range was 0.5 to 1.6, and it predicted the changes between one laboratory's films no better than assuming none. In–Zn and In–Ga–Zn oxides read 0.45 to 0.75, and no oxide of Hf or Zr could be checked. Other temperatures are nearly unchecked, and the cold values can be much lower still, as Si₃N₄'s was at 100 K.", "numerical_tests": "In tests on three to fourteen oxide cells each, other k-points, a higher cutoff or HSE06 moved the value at 300 K by under 2%. Twice the atoms moved Al₂O₃'s by 2%, and SiO₂'s by −1 ± 8%. VASP's force constants, with our own sum, agreed within 3% in two cells.", "at_300_k_w_per_m_k": 0.962, "its_standard_error_over_the_cells": 0.02, "by_cell_at_300_k_w_per_m_k": {"1": 0.984, "2": 0.965, "3": 1.03, "4": 0.977, "5": 0.912, "6": 0.904}, "thermal_diffusivity_at_300_k_mm2_per_s": 0.501, "by_temperature_w_per_m_k": {"100 K": 0.385, "150 K": 0.595, "200 K": 0.754, "250 K": 0.873, "300 K": 0.962, "400 K": 1.08, "500 K": 1.15, "600 K": 1.2}}, "minimum_thermal_conductivity": {"method": "Cahill and Pohl's formula, for comparison, with the speeds of sound from Voigt's averages of VASP's r²SCAN+rVV10 elastic constants. For those a learned potential proposed how the ions follow a strain.", "known_error": "For about 75 oxides and nitrides, the value at 300 K was a median 1.0 times the measured one, and 0.7 to 1.6 for eight in ten. Such cells' Young's moduli average about a fifth under the measured ones, so the speeds are probably a tenth low.", "longitudinal_and_transverse_speeds_km_per_s": [7.5, 4.29], "at_300_k_w_per_m_k": 1.3, "at_high_temperature_w_per_m_k": 1.6}, "thermodynamics": {"method": "Our harmonic sums over the same r²SCAN+rVV10 modes of our DFT code, at constant volume.", "known_error": "They weren't checked against measurements. They leave out anharmonicity, expansion, the glass transition and the configurational entropy.", "heat_capacity_j_per_g_k": {"100 K": 0.195, "150 K": 0.321, "200 K": 0.433, "250 K": 0.53, "300 K": 0.611, "400 K": 0.732, "500 K": 0.812, "600 K": 0.865}, "vibrational_entropy_at_300_k_j_per_k_and_mole_of_atoms": 13.2, "zero_point_energy_mev_per_atom": 102.0}, "vibrations": {"method": "Our sums over the same harmonic r²SCAN+rVV10 modes and Allen–Feldman diffusivities of our DFT code, with the cells pooled. A participation ratio is 1 where all atoms share a mode's energy equally.", "known_error": "They weren't checked against measurements. In four cells of various glasses, VASP's wavenumbers agreed within about 5 cm⁻¹ (root mean square). So small a cell describes the lowest band poorly, and overstates a localised mode's participation ratio.", "columns": ["per cent of the modes", "their mean diffusivity in mm²/s", "per cent of the conductivity at 300 K", "their mean participation ratio at Γ", "per cent of the infrared intensity at Γ, by the Born charges of cells 1, 2, 3, 4 and 5"], "by_wavenumber_per_cm": {"0 to 100": [4.7, 0.663, 10.4, 0.07, 0.5], "100 to 200": [10.4, 0.642, 21.3, 0.31, 1.3], "200 to 300": [11.6, 0.639, 22.0, 0.47, 1.5], "300 to 400": [12.8, 0.563, 19.2, 0.47, 2.9], "400 to 500": [11.5, 0.467, 12.5, 0.46, 6.5], "500 to 600": [7.7, 0.361, 5.4, 0.39, 5.1], "600 to 700": [8.1, 0.28, 3.6, 0.32, 7.6], "700 to 800": [7.9, 0.198, 2.0, 0.27, 13.9], "800 to 900": [7.7, 0.197, 1.5, 0.23, 20.6], "900 to 1000": [7.0, 0.197, 1.0, 0.17, 19.3], "1000 to 1100": [5.7, 0.232, 0.7, 0.15, 13.0], "1100 to 1200": [3.9, 0.175, 0.3, 0.08, 5.7], "1200 to 1300": [1.0, 0.06, 0.0, 0.03, 2.1]}}, "dielectric_response": {"method": "Perturbation theory in r²SCAN+rVV10 by our DFT code, on a shifted 2×2×2 mesh, with the ions' part from the harmonic modes at Γ. One soft mode can dominate that part in a cell, so these are medians over cells 1, 2, 3, 4 and 5.", "known_error": "These weren't themselves checked against measurements. In 356 oxide cells both constants were a median 2% above those of a method in VASP, whose static constant erred by about 25% against measured oxides. That one was 1.6 to 1.8 times too high for five of nine films with much La or Zr, and only 0.4 to 0.6 of the four highest measured constants, those of Nb₂O₅, SrTa₂O₆, LaLuO₃ and a bismuth borate.", "electronic_dielectric_constant": 3.53, "static_dielectric_constant": 8.5, "mean_born_charges_e": {"N": -2.32, "O": -2.0, "Si": 3.11, "Sr": 2.54}}, "run_times": ["r²SCAN+rVV10 relaxation, perturbation theory with a field and Allen–Feldman sums in our DFT code, 5 runs (99 to 103 atoms): 361 to 444 s each on 16 vCPUs (AMD EPYC).", "r²SCAN+rVV10 relaxation, perturbation theory and Allen–Feldman sums in our DFT code (101 atoms): 454 s on 16 vCPUs (AMD EPYC)."]}